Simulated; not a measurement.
{"step": "SiH4* + F* → SiH3* + HF*", "covered_by": "F*, 12 in the cell, or 10.8 a nm²", "face": "Mo(321)", "about": "Part of a network of reactions for the thermal atomic layer deposition of Mo on itself. The slab was cut from the crystal at rev-vdW-DF2's lattice (a = 3.149 Å), and is 8.2 Å thick, with its lowest 45% of atoms held. It has narrow (110) terraces, between close-packed steps. In rev-vdW-DF2's tests of this slab with Cl, CO and an adatom, a finer k-mesh than the energies' moved an energy of adsorption by up to 0.02 eV (0.9%), a wider cell (where the site was the same) by 0.010 eV (0.5%), and more held layers by 0.007 eV (0.4%), where the percentages are of those energies' mean size.", "method": "Plane-wave PAW DFT in our DFT code. rev-vdW-DF2 made the structures and vibrations, from starts that learned potentials proposed, and r²SCAN+rVV10, optB88-vdW and RPBE are single points on those structures. optB88-vdW is close kin to rev-vdW-DF2, so their agreement shows little. RPBE has no dispersion, so it binds large fragments too weakly, to the slab and to each other. A star marks what is adsorbed. Energies are electronic, with no zero-point energy unless they say so. PET-MAD ran with D3 dispersion. The slab is Mo66, with its lowest 30 atoms held, in a cell of 1.11 nm² by 25 Å, with a dipole correction. Its k-mesh is 2×2 shifted for structures and 3×3 for energies, which are extrapolated from a Gaussian smearing of 0.2 eV. Each energy had a search for lower electronic states. rev-vdW-DF2's also tested for a magnet, and the other methods have spin only where it found one. In a bond or a structure the slab's atoms are marked (s) and the layer's (l), and z is from the slab's highest atom under the layer alone. Atoms count as bonded within 1.22 times the sum of their covalent radii plus 0.1 Å, and hollows of different stacking aren't told apart. Wavenumbers are with the slab held still, so by the reduced mass the stretch of a bond to one of its atoms is too low, by up to about half where that atom is much the lighter. The layer is held still too, so the stretch of a heavy atom's bond to one of its light atoms can be several times too low. The layer's copies are spectators, and whatever the equation names is added to them. Every structure has that same count, which stay whole on the slab but are arranged anew, and its energy is taken against the layer alone, as its own search arranged it, which needn't be the lowest way. What is added can squeeze the spectators into the rest of a small cell, which can cost more than on a wide face at this coverage. Only a metal atom that is added, bare or in a complex, may bond to spectators, and not if one of its ligands is their like. Any other bond to one counts as another species, and so as another step. Whether such a layer would form, or last at a process's temperature, isn't tested here. Each reactant and product is at its lowest found, in a cell of its own with the whole layer. But SiH4* was sought by landing the free molecule, so a lower form may lie behind a barrier. A path may pass through such a form, and the values still count from the given one.", "the_layer_alone_in_rev-vdW-DF2": {"copies_by_their_bonds": {"F to 2 Mo": 6, "F to 3 Mo": 6}}, "search": "The learned potential PET-MAD began 18 scans and 40 guesses with the bonds half made, tried tops in 32 further arrangements of the spectators, and refined the lowest. Another search began from a low pose of SiH4* that DFT had relaxed. DFT tried only the lowest few paths, and a lower one may exist. Moves between sites, of the spectators too, are taken to be faster than the step.", "known_errors": ["Against 15 barriers of small molecules on Ru, Rh, Ir and NiAl, derived from measurements (three are those of functionals that match molecular beams, one of them RPBE), the mean absolute error was 0.41 eV (46% of the mean size) in rev-vdW-DF2, 0.50 (55%) in r²SCAN+rVV10, 0.35 (39%) in optB88-vdW and 0.16 (18%) in RPBE. On average rev-vdW-DF2 put the 7 from the gas 0.56 eV (77%) too low, the 5 splittings on the surface 0.29 eV (31%) too low and the 3 recombinations 0.28 eV (22%) too high. In rev-vdW-DF2, 29 differences between them of over 0.2 eV (0.87 on average) were 58% off, and 86% had the right sign. So rev-vdW-DF2 missed our pass mark (0.2 eV and 25%, with differences under 50% off and 85% right in sign). RPBE met it. Trends between faces are barely tested. No measured case had a halogen, a precursor or a large ligand, or was on Mo or a silicide.", "That check is of clean faces. Among spectators only two values were checked, water's binding among O on Ru and CO's barrier to burning among O on Rh (with 0.44 of a layer, against the measured 0.5), and the mean absolute error was 0.18 eV (20% of the mean size) in rev-vdW-DF2, 0.33 (37%) in r²SCAN+rVV10, 0.18 (21%) in optB88-vdW and 0.27 (30%) in RPBE. These are too few for a pass.", "A lower arrangement may exist. A fragment that is no step's reactant has seldom had such a start.", "Of 161 random states and tops on covered faces, a search twice as long from another seed found one lower by over 0.1 eV for 29 (18%), by 1.12 eV at most, and only a higher one for 25. It found one for 1 of the 2 that had none.", "In 14 random cases with no spin in the narrower cells, VASP's r²SCAN+rVV10 gave the saddles' heights over their two ends within 0.008 eV of this program's on average (1.0% of their mean size), and 0.04 eV at worst."], "outcome": "The top is a saddle that was converged on DFT's forces, with a negative curvature along its mode. DFT relaxations from its two sides gave the structures before and after it. Those could stop at 0.05 eV/Å, so either may be a shelf and no true minimum.", "top_above_the_reactants_eV": {"covered": {"rev-vdW-DF2": 1.5, "r²SCAN+rVV10": 1.62, "optB88-vdW": 1.42, "RPBE": 1.41, "range": "0.21 eV, 14% of their mean size (0.20 eV without RPBE)"}}, "top_above_the_products_eV": {"covered": {"rev-vdW-DF2": 1.04, "r²SCAN+rVV10": 1.05, "optB88-vdW": 1.04, "RPBE": 1.29, "range": "0.25 eV, 23% of their mean size (0.01 eV without RPBE)"}}, "reaction_energy_eV": {"covered": {"rev-vdW-DF2": 0.46, "r²SCAN+rVV10": 0.57, "optB88-vdW": 0.39, "RPBE": 0.12, "range": "0.45 eV, 117% of their mean size (0.18 eV without RPBE)", "signs": "agree"}}, "rates": {"about": "By transition-state theory, at kT/h over the highest in free energy of the top and the two sides, with no tunnelling, diffusion or count of equivalent paths. Where two fragments meet, a constant is per site, and is to be multiplied by both coverages. The adsorbate's atoms vibrate harmonically on a rigid slab, with imaginary modes and those under 50 cm⁻¹ raised to that, which understates the entropy of what is loosely bound. They leave out the layer's own vibrations and the entropy of its arrangements.", "°C": [200, 300, 400], "forward": {"rev-vdW-DF2_zero_point_change_to_the_top_eV": -0.09, "rev-vdW-DF2_prefactor_over_the_top_at_300_°C_per_s": "3.3e+13", "log10_rate_constant_per_s": {"rev-vdW-DF2": [-1.6, 1.1, 3.0], "r²SCAN+rVV10": [-3.0, 0.0, 2.1], "optB88-vdW": [-0.9, 1.7, 3.6], "RPBE": [-0.7, 1.9, 3.7], "range": [2.3, 1.9, 1.6], "range_without_RPBE": [2.1, 1.7, 1.5]}}, "backward": {"rev-vdW-DF2_zero_point_change_to_the_top_eV": -0.14, "rev-vdW-DF2_prefactor_over_the_top_at_300_°C_per_s": "5.3e+11", "log10_rate_constant_per_s": {"rev-vdW-DF2": [2.2, 3.9, 5.0], "r²SCAN+rVV10": [2.1, 3.8, 4.9], "optB88-vdW": [2.2, 3.9, 5.0], "RPBE": [-0.5, 1.7, 3.2], "range": [2.7, 2.2, 1.8], "range_without_RPBE": [0.1, 0.1, 0.1]}}}, "in_rev-vdW-DF2": {"apart": {"SiH4*": "Si to 3 Mo; H to 1 Mo (×2); H to 2 Mo", "F*": "F to 2 Mo", "HF*": "no bond to the slab", "SiH3*": "Si to 4 Mo; H to 1 Mo"}, "along_the_path": {"before": {"eV_against_the_top_on_the_structures_mesh": -1.0, "parting_Si1–H3_Å": 1.67, "forming_H3–F6_Å": 2.55, "bonded": "Si to 2 Mo; H to 1 Mo (×2); F to 2 Mo"}, "top": {"eV_against_the_top_on_the_structures_mesh": 0.0, "parting_Si1–H3_Å": 2.11, "forming_H3–F6_Å": 1.26, "bonded": "Si to 3 Mo; H to 1 Mo (×2); F to 2 Mo"}, "after": {"eV_against_the_top_on_the_structures_mesh": -0.77, "parting_Si1–H3_Å": 3.27, "forming_H3–F6_Å": 0.94, "bonded": "Si to 3 Mo; H to 1 Mo"}}, "at_the_top": {"bonds_to_the_slab_Å": {"Si1–Mo(s)": [2.59, 2.72, 3.12], "H3–Mo(s)": [2.08], "H4–Mo(s)": [1.92], "F6–Mo(s)": [2.39, 2.39]}, "own_bonds_Å": {"Si1–H2": 1.5, "Si1–H4": 1.61, "Si1–H5": 1.49, "H3–F6": 1.26}, "bader_charge_e": -0.52, "bader_charges_e": {"Si1": 1.7, "H2": -0.61, "H3": 0.21, "H4": -0.56, "H5": -0.61, "F6": -0.65}, "work_function_eV": {"the_layer_alone": 5.55, "with_it": 5.86}, "wavenumbers_cm-1": "1153i 145 158 193 233 268 339 347 457 551 694 751 919 1084 1273 1543 2137 2153", "to_the_nearest_spectators_Å": ["H4–F(l) 2.34", "H5–F(l) 2.56", "F6–F(l) 2.69"], "structure_Å": "Si1 0.00 0.00 1.41; H2 0.56 0.79 2.55; H3 1.95 -0.76 1.11; H4 -1.14 1.06 0.97; H5 -0.74 -1.16 1.98; F6 2.90 -1.50 1.47; Mo(s) -0.74 1.25 -0.89; Mo(s) 1.19 -0.58 -0.81; Mo(s) 2.17 1.71 -0.03; Mo(s) 3.24 -2.40 -0.72; Mo(s) 4.18 -0.16 -0.03; F(l) -3.38 1.34 0.37; F(l) -2.66 -2.81 1.54; F(l) 5.50 -0.84 1.47"}}, "notes": ["HF* is bound differently on the clean face (F to 1 Mo), so the two faces' values are of unlike states."], "doubts": ["Some of these results are doubtful; see the notes after them."], "notes_on_the_results": {"doubts": ["In rev-vdW-DF2 1 of 6 starts of SiH4* didn't stay as they were. The lowest of those became SiH3* + H*, 1.01 eV above the given state, which may be short-lived.", "On PET-MAD 22 of 56 starts of SiH4* broke up, so it may split where it reaches the slab, as most of those starts put it in a ready hole in the layer. Its state is only the lowest that stayed whole."]}, "run_times": ["a search for a fragment's layers with the learned potential PET-MAD (92 atoms): 2,393 s on 16 vCPUs (AMD EPYC).", "anneals by molecular dynamics, and relaxations with a learned potential, and not DFT (78 atoms): 131 s on one shared H100.", "relaxations with a learned potential, and not DFT (78 atoms): 2 s on one shared H100.", "rev-vdW-DF2 relaxation of a slab in our DFT code, 5 runs (78 atoms): 88 to 220 s each on 16 vCPUs (AMD EPYC, Intel Xeon).", "rev-vdW-DF2 single point on a slab in our DFT code, with a search for lower electronic states, 3 runs (78 to 84 atoms): 23 to 538 s each on 16 vCPUs (AMD EPYC).", "a search for a fragment's poses with the learned potential PET-MAD (71 atoms): 229 s on 16 vCPUs (AMD EPYC).", "a search for a step's saddles with the learned potential PET-MAD, 3 runs (72 to 84 atoms): 1,345 to 3,779 s each on 16 vCPUs (AMD EPYC, Intel Xeon).", "a search for a fragment's poses among spectators with the learned potential PET-MAD (83 atoms): 481 s on 16 vCPUs (AMD EPYC).", "rev-vdW-DF2 search for a saddle and its ends in our DFT code, with the learned potential PET-MAD choosing the steps, 2 runs (84 atoms): 788 to 934 s each on 16 vCPUs (AMD EPYC).", "r²SCAN+rVV10 single point on a slab in our DFT code, with a search for lower electronic states, 2 runs (78 to 84 atoms): 198 to 232 s each on 16 vCPUs (AMD EPYC).", "optB88-vdW single point on a slab in our DFT code, with a search for lower electronic states, 2 runs (78 to 84 atoms): 85 to 124 s each on 16 vCPUs (AMD EPYC, Intel Xeon).", "RPBE single point on a slab in our DFT code, with a search for lower electronic states, 2 runs (78 to 84 atoms): 56 to 81 s each on 16 vCPUs (AMD EPYC).", "rev-vdW-DF2 force constants of an adsorbate by finite differences in our DFT code (84 atoms): 1,289 s on 16 vCPUs (Intel Xeon)."]}